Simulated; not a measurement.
{"formula": "Nb5VW2", "space_group": "I4/mmm", "property": "plasma frequency and Fermi velocity", "method": {"name": "r²SCAN", "program": "The DFT code and BoltzTraP2 26.3.1", "known_error": "In our tests on 28 metals, its plasma frequencies missed the measured ones by 13% in the median and were mostly too high, most of all in the magnets Fe and FeSn, at 1.7 and 2.6 times the measured."}, "notes": ["BoltzTraP2 interpolated the bands from 15806 irreducible k-points. The sums over the Fermi surface are at 300 K, without spin–orbit coupling, averaged over magnetic domains. The plasma frequency is Drude's, unscreened. All electrons are taken to have one mean free path λ, which isn't calculated. Correlations that make electrons heavier are left out.", "These are the figures of the magnetic order that is given, and can change much with that order.", "The remaining notes are on the crystal's structure and ground state.", "A non-collinear magnetic order, of which none was calculated, may be lower.", "r²SCAN can give a metal moments that are too large, or that the real one lacks, and can choose the wrong order."], "caution": "Some of these results are doubtful; see the notes after them.", "values": {"plasma_frequency_eV": 4.91, "rms_fermi_velocity_1e5_m_per_s": 3.89, "resistivity_times_mean_free_path_1e-16_ohm_m2": 8.93, "lowest_plasma_frequency_eV": 4.86, "highest_plasma_frequency_eV": 5.0, "resistivity_times_mean_free_path_along_best_axis_1e-16_ohm_m2": 8.93, "resistivity_times_mean_free_path_along_worst_axis_1e-16_ohm_m2": 8.94}, "structure": {"cell": {"a": 4.578, "c": 12.957}, "sites": [["Nb", "2a", 0, 0, 0], ["Nb", "8g", 0, 0.5, 0.1269], ["V", "2b", 0, 0, 0.5], ["W", "4e", 0, 0, 0.251]], "relaxed_in": "r²SCAN", "starting_structure": "a calculated one from the Alexandria database"}, "ground_state": {"method": "r²SCAN", "program": "dft", "energy_above_hull_meV_per_atom": 54, "magnetic_order": "antiferromagnetic"}, "notes_on_the_results": {"notes": ["The plasma frequency is 4.86 eV in the ab plane and 5.00 along c, with a root mean square of 4.91. On their own k-mesh, these sums have 1.03 states per eV and atom at the Fermi level.", "The resistivity times λ is 8.93 × 10⁻¹⁶ Ω m² in the ab plane and 8.94 along c, with a harmonic mean of 8.93.", "These figures aren't quite converged: between the two densest k-meshes that were used, the lowest, the middle and the highest plasma frequency differ by 0.23, 0.06 and 0.16 eV, and their root mean square by 3%.", "The remaining notes are on the crystal's structure and ground state.", "In its magnetic order, a distortion strains the crystal by up to 0.4%, which is averaged out in the structure that is given."]}, "run_times": {"this_property": ["r²SCAN single point with band energies, 59 runs (16 atoms, 400 k-points, spin-polarised): from 58 s (bands at 422 k-points) to 2.4 min (bands at 320 k-points) on 16 vCPUs (AMD EPYC), summing to 93 min.", "BoltzTraP2, band interpolation and Boltzmann transport, 4 runs (16 atoms): from 9 s (26 bands, 86 irreducible k-points) to 32 s (28 bands, 1,690 irreducible k-points) on 4 vCPUs (AMD EPYC), summing to 63 s.", "BoltzTraP2, band interpolation and Boltzmann transport, 2 runs (16 atoms, 28 bands): 69 s (4,606 irreducible k-points) and 25 min (15,806 irreducible k-points) on 32 vCPUs (AMD EPYC).", "Together these used 39 vCPU-hours."]}}